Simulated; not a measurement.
{"formula": "OsC6N4H8Cl4", "space_group": "P-1", "property": "effective masses", "method": {"name": "r²SCAN+rVV10 without spin–orbit coupling or phonons, as the bare bands' conductivity masses, averaged over each edge's carriers at 300 K", "program": "The DFT code and BoltzTraP2 26.3.1"}, "notes": ["A carrier's mass is the harmonic mean over directions.", "The distance to the next band is the least at one k-point, among the states within 0.1 eV of the edge.", "Spin–orbit coupling on its heavy atoms can change the masses markedly.", "The moments are held in their order, which a real crystal may have lost at 300 K. Another order, even of nearly the same energy, can halve or double a heavy mass.", "Values are capped at 50 mₑ. A heavier mass is only rough, and the interpolation's noise can make it far too light.", "The remaining notes are on the crystal's structure and ground state.", "Without a U, the gap in r²SCAN+rVV10 of a compound with moments on an open d shell can be several times too narrow.", "With spin–orbit coupling a gap in r²SCAN+rVV10 is usually too narrow, so it needn't be nearer the real one than the gap without.", "The magnetic orders were compared without spin–orbit coupling, which is strong on Os, and can change which is lowest.", "r²SCAN+rVV10 can choose the wrong magnetic order, or give one to a crystal that really has none."], "caution": "Some of these results are doubtful; see the notes after them.", "values": {"electron_mass_mₑ": 5.6, "electron_masses_by_direction_mₑ": {"at 2° from [101]": 2.0, "at 10° from [110]": 42, "at 10° from [1−1−1]": "over 50"}, "electron_density_of_states_mass_mₑ": 7.0, "effective_density_of_conduction_states_at_300_K_per_cm3": 4.6e+20, "distance_to_the_next_conduction_band_of_its_spin_eV": 0.1, "hole_mass_mₑ": 31, "hole_masses_by_direction_mₑ": {"at 4° from [101]": 12, "at 4° from [10−1]": "over 50", "normal to the ac plane": "over 50"}, "hole_density_of_states_mass_mₑ": 13, "effective_density_of_valence_states_at_300_K_per_cm3": 1.2e+21, "distance_to_the_next_valence_band_of_its_spin_eV": 0.39}, "structure": {"cell": {"a": 6.47, "b": 7.015, "c": 7.412, "alpha": 114.78, "beta": 110.42, "gamma": 93.65}, "sites": [["Os", "1a", 0, 0, 0], ["C", "2i", 0.2844, 0.2962, 0.4914], ["C", "2i", 0.3707, 0.7518, 0.4605], ["C", "2i", 0.4957, 0.6421, 0.3501], ["N", "2i", 0.274, 0.1566, 0.2949], ["N", "2i", 0.4871, 0.1312, 0.3288], ["H", "2i", 0.1336, 0.3441, 0.5053], ["H", "2i", 0.194, 0.7563, 0.4028], ["H", "2i", 0.433, 0.5315, 0.1785], ["H", "2i", 0.4799, 0.9772, 0.7944], ["Cl", "2i", 0.1563, 0.7011, 0.9012], ["Cl", "2i", 0.1812, 0.1439, 0.8468]], "relaxed_in": "r²SCAN+rVV10", "starting_structure": "a measured one from the Crystallography Open Database"}, "ground_state": {"method": "r²SCAN+rVV10", "program": "dft", "energy_above_hull_meV_per_atom": 229, "magnetic_order": "antiferromagnetic"}, "notes_on_the_results": {"notes": ["Electrons: 1.97 mₑ at 2° from [101], 41.5 at 10° from [110] and 130 at 10° from [1−1−1], with a harmonic mean of 5.57. Their density-of-states mass, with all bands and valleys, is 6.96 mₑ. At the edge's own wavevector, the next band of its spin lies 0.22 eV higher. Among the states within 0.1 eV of the edge, that vertical distance falls to about 0.10 eV.", "Holes: 12.4 mₑ at 4° from [101], 68 at 4° from [10−1] and 530 normal to the ac plane, with a harmonic mean of 30.8. Their density-of-states mass, with all bands and valleys, is 13.0 mₑ. At the edge's own wavevector, the next band of its spin lies 0.43 eV lower. Among the states within 0.1 eV of the edge, that vertical distance falls to about 0.39 eV.", "The gap of these bands, 0.69 eV, is well under HSE06's, 1.77, so their edges may be other states than the real ones, or have other shapes.", "The magnetic cell is twice as large as the crystal's primitive cell. That folds the bands, so the next band can be the same one, brought from another wavevector."], "on_the_method": {"known_error": "We have no test on magnets or on crystals of molecules or on bands as narrow as its electrons' and holes', whose masses depend strongly on the functional, and whose real carriers often hop as small polarons."}}, "run_times": {"this_property": ["r²SCAN+rVV10 single point with band energies, 4 runs (46 atoms, 90 k-points, spin-polarised): from 51 s (bands at 61 k-points) to 1.9 min (bands at 320 k-points) on 16 vCPUs, summing to 6.2 min.", "BoltzTraP2, band interpolation and Boltzmann transport (46 atoms, 8 bands, 316 irreducible k-points): 5 s on 4 vCPUs (AMD EPYC).", "Together these used 1.7 vCPU-hours."]}}